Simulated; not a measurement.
{"formula": "CeScCl5", "space_group": "P2_1/m", "property": "magnetic ground state among collinear orders", "method": {"name": "r²SCAN+U (U = 1 eV on Ce)", "program": "dft", "known_error": "On oxides and halides of Ce and uranium we have tested it on only two measured magnets, which are too few to give its error."}, "notes": ["The moments are spins alone, and a site's is that within a sphere whose radius is about 0.4 of its atom's shortest bond."], "caution": "Some of these results are doubtful; see the notes after them.", "structure": {"cell": {"a": 7.128, "b": 3.931, "c": 12.349, "beta": 90.88}, "sites": [["Ce", "2e", 0.0527, 0.25, 0.3272], ["Sc", "2e", 0.5731, 0.25, 0.8534], ["Cl", "2e", 0.1658, 0.25, 0.5651], ["Cl", "2e", 0.3239, 0.25, 0.0164], ["Cl", "2e", 0.6497, 0.25, 0.2133], ["Cl", "2e", 0.6516, 0.25, 0.645], ["Cl", "2e", 0.9451, 0.25, 0.8415]], "relaxed_in": "r²SCAN+U (U = 1 eV on Ce)", "starting_structure": "a calculated one from the Alexandria database"}, "values": {"magnetic_order": "ferromagnetic", "kind_of_order_is_decided_in_this_method": false, "net_moment_μB_per_formula_unit": 2.0, "magnetisation_T": 0.13, "site_moments_μB": {"Ce": 1.19, "Sc": 0.38}, "list_of_orders": [{"order": "parallel spins", "energy_meV_per_magnetic_atom": 0}, {"order": "spins opposed in none of the Sc–Sc pairs at 4.26 Å, none at 7.13 Å and all of the Ce–Ce pairs at 4.77 Å", "energy_meV_per_magnetic_atom": 0.1}, {"order": "spins opposed in none of the Sc–Sc pairs at 4.26 Å, all at 7.13 Å and none of the Ce–Ce pairs at 4.77 Å", "energy_meV_per_magnetic_atom": 0.3}]}, "ground_state": {"method": "r²SCAN+U", "program": "dft", "energy_above_hull_meV_per_atom": 57}, "notes_on_the_results": {"notes": ["By their coarse meshes of k-points, the list's energies can be several meV off.", "The lowest orders that were compared lie within 1 meV per magnetic atom of each other, so in this method the crystal would order only below about 10 K, if at all, unless other pairs of spins couple more strongly.", "The magnetic order is undecided, since the lowest states are too close to rank with confidence. One of them has opposed spins and no net moment, and the values are for another.", "This is the lowest state found from 21 collinear starts. The list's distances and energies, per Ce or Sc atom, are from rougher runs with fewer k-points, on the structure relaxed from parallel spins. With the full k-points, and relaxed only where that promised a gain, the best other state lies 0.1 meV per Ce or Sc atom higher. In the rougher runs, an opposed order at +0.4 meV per Ce or Sc atom has a gap in r²SCAN+U that is 0.05 eV wider than parallel spins'. The list leaves out further states, from +0.4 up.", "An order of the f orbitals shifts atoms by up to 0.02 Å, which is averaged out in the structure that is given. Before that averaging, Ce has 8 Cl at 2.83 to 3.18 Å.", "The electrons with a U may settle in several states, and this is the lowest that a search found in this cell. The orbitals with a U have less symmetry than the starting structure, and the atoms were free to follow. The moment on Ce is the spin alone, without the orbital moment, which opposes the spin and is usually larger. A run that starts from free atoms' orbitals, with high parallel spins, ends instead in another insulating state. That lies 7 meV per atom above the lowest state that a search of the orbitals finds, with both on a starting guess that a learned potential had relaxed and DFT hadn't.", "The crystal has moments on Sc, which has no U, and in our tests on such compounds the gap in r²SCAN+U was typically a third of HSE06's."]}}